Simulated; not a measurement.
{"formula": "Sc6GeSb2Se3", "space_group": "C2/m", "property": "Mössbauer parameters", "of": {"nucleus": "121Sb"}, "method": {"name": "r²SCAN", "program": "dft", "known_error": "In our tests its isomer shifts missed 16 measured ones by 0.5 mm/s on average, and its quadrupole couplings missed 83 measured ones of various elements, three of them Sb's, by 10% in the median."}, "notes": ["The parameters are for atoms at rest. Velocities are for the γ ray of 37.13 keV. The coupling is eQVzz, for the ground level's tabulated quadrupole moment Q of −543 mb (Stone, IAEA, INDC(NDS)-0833, 2021).", "The isomer shift is against InSb, from the density at the nucleus by a straight line that is fitted to the measured shifts of 16 sites. In our tests that line put InSb itself at +0.47 mm/s, and not at zero. How well it ranks similar crystals hasn't been tested.", "Spin–orbit coupling is left out, which can move the gradients at and beside Sb. In our tests it moved some heavy elements' by next to nothing, and Bi's in Bi₂Se₃ by over half."], "caution": "Some of these results are doubtful; see the notes after them.", "structure": {"cell": {"a": 17.381, "b": 3.963, "c": 7.984, "beta": 103.39}, "sites": [["Sc", "4i", 0.1585, 0, 0.0717], ["Sc", "4i", 0.1614, 0, 0.5899], ["Sc", "4i", 0.4979, 0, 0.2333], ["Ge", "2a", 0, 0, 0], ["Sb", "4i", 0.3323, 0, 0.6652], ["Se", "2c", 0, 0, 0.5], ["Se", "4i", 0.3322, 0, 0.1649]], "relaxed_in": "r²SCAN", "starting_structure": "a calculated one from the Alexandria database"}, "values": {"sites": {"Sb": {"isomer_shift_mm_per_s": 1.47, "quadrupole_coupling_mm_per_s": 0.31, "Vzz_1e21_V_per_m2": -0.72, "asymmetry": 0.03, "Vzz_axis": "at 47° to its shortest bond (to Sc)"}}}, "ground_state": {"method": "r²SCAN", "program": "dft", "energy_above_hull_meV_per_atom": 33, "magnetic_order": "none"}, "notes_on_the_results": {"notes": ["At Sb, a coarser mesh of k-points changes the quadrupole coupling by 0.02 mm/s.", "By Löwdin's projections, Sb's valence shell holds 1.58 s and 4.09 p electrons, of which the p orbital along the axis of Vzz holds 1.39 electrons, and the two across it 1.35 each on average. These counts move charge from anions to cations, so they compare only between sites with like neighbours, and to about 0.03 electron. In our tests an imbalance of under 0.2 electron followed the gradient poorly. In a few test crystals an s electron was worth about −19 mm/s of shift, and a p electron +1."]}, "run_times": {"this_property": ["r²SCAN single point with electric field gradients, 2 runs (12 atoms): 22 s (405 k-points) and 31 s (756 k-points) on 16 vCPUs (AMD EPYC).", "r²SCAN single point (12 atoms, 405 k-points): 22 s on 16 vCPUs (AMD EPYC).", "Together these used 20 vCPU-minutes."]}}